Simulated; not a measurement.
{"property": "hyperfine couplings of a paramagnetic defect, as ESR and ENDOR would see them", "host": "rutile SnO₂", "formula": "SnO2", "defect": "Zn on a site of Sn", "symbol": "Zn_Sn", "charge": 1, "spin_S": "3/2", "method": "Every coupling is calculated by DFT, and not measured, in the plane-wave PAW program VASP 6.6.1 (a patched build), with the tensors as in Szász, Hornos, Marsman and Gali (Phys. Rev. B 88, 075202). Each is under its method's name: the screened hybrid HSE06; DD-PBE0, an unscreened hybrid with a share of 1/ε∞ = 0.243 of exact exchange (with ε∞ from r²SCAN in our DFT code); the meta-GGA r²SCAN; or the GGA PBEsol. With less exact exchange a trapped carrier tends to spread further. The cell has 120 sites, on r²SCAN's lattice from our DFT code, with the Γ point alone, a cutoff of 400 eV and the PAW files O, Sn_d_GW and Zn_GW. The starting structure and the spin came from an earlier search over sites, shapes and spins, in r²SCAN and HSE06 in our DFT code. HSE06 relaxed it at that spin, aiming at forces under 0.05 eV/Å. Each method was then made self-consistent at that one structure and spin, from HSE06's orbitals. The contact term includes VASP's perturbative term for the core's polarisation at O, which VASP finds with a GGA's potential in every method. It leaves out the frozen core's polarisation at Sn and Zn. No zero-field splitting is given, since this method can't give one for spins on heavier atoms or on separate anions. The calculation is scalar-relativistic, with no spin–orbit coupling, and so has no g shift and no orbital term. It has no vibrations either. Nuclear spins, moments and abundances are from EasySpin's table, after Stone (IAEA INDC(NDS)-0658 and 0650). For Zn the quadrupole moment is from Stone's later table (INDC(NDS)-0833).", "lab_check": "For nuclei other than transition-metal guests' own, the method passed its check against 73 measured couplings of 45 centres: HSE06's median error in a coupling's size was 7%, with 65 within 30%. DD-PBE0's was 7%, r²SCAN's 10% and PBEsol's 19%. HSE06's median error in 16 measured quadrupole couplings' sizes was 8%, and 58 of 71 centres had the point group of their source's model. Signs weren't checked, and many of the measured values were read from abstracts or from others' tables. Another 8 measured centres have no finished calculation.", "known_error": "In tests in HSE06 on a few centres, the largest coupling of the atom with the most spin changed by up to 7% in a cell twice as large (5 centres, in SiC, AlN, Si₃N₄ and HfO₂), by up to 3% with a higher cutoff and finer grids (9 centres), and by under 1% when relaxed further (10). In the first two of those tests, weaker couplings changed by up to 11% and 6%. All of those were at the Γ point. For five more centres in smaller cells of InGaZnO₄, In₂O₃ and ZnO, three of them at a mean-value point, the higher cutoff and finer grids changed none by over 4%. In narrower gaps the spin reaches further, and the errors are larger: for Se⁺ in Si, in PBEsol, 512 sites on a mesh changed the nearest Si's coupling by about 20%, and a weaker one by over a factor of two. Each PAW file was tested on a few small radicals or free ions, against all-electron X2C in PySCF in the same functional, with the coupling's operator by our own code. Each isotope below has VASP's error in a for the worst test with s-like spin, and for the worst with pure p or d spin, whose a comes from polarisation alone, where there was such a test. Those errors are percentages of the all-electron HSE06 value, and a positive one lies on the side away from zero. With p or d spin, much of r²SCAN's and PBEsol's difference from HSE06 in a is this error in the core's treatment, so b and the atoms' spins compare the functionals more fairly. The field gradients weren't tested in that way. Quadrupole couplings of B, Zn, Ga, Ge and In may be somewhat off. Searching 61 defects again, with three times the random moves, found a lower state at 7 of their 183 stable charges (4%).", "definitions": "Couplings are for H = S·A·I, with the state's whole spin S, and include the sign of the isotope's magnetic moment. The isotropic part a is the contact term. The axial part b is half of the dipolar principal value of largest size, so an axial tensor has a + 2b along its axis and a − b across it. At g = 2, 28.0 MHz splits a line by 1 mT. Vzz is the electric field gradient's principal value of largest size, and η is |Vxx − Vyy|/|Vzz|. In the methods other than HSE06, b and Vzz are from the principal values whose axes lie nearest to HSE06's. An atom's spin is the net spin, in electrons, of all the space that is nearer to it than to any other atom, so a vacancy's is shared among its neighbours. The parts by angular momentum are those within its PAW sphere, which misses much of a diffuse orbital and can take in some of a neighbour's. Places are in Å from the defect's middle. They and the axes are in the Cartesian frame of the primitive cell below. A small v is a vacancy.", "notes": ["The search met a lower state, at this charge or another, in which the host had rearranged further or another defect had formed. That state wasn't taken as a start.", "In PBEsol a level is partly filled, or a filled one lies above an empty one, so there the state isn't a gapped ground state at this spin."], "structure_in_HSE06": {"in_words": "One Zn lies 0.43 Å from a 6-fold site of Sn, with 6 O at 1.94 to 2.36 Å.", "atoms_as_element_x_y_z_spin": ["Zn 0.00 0.00 0.00 0.00", "O 1.64 1.05 0.00 0.02", "O -0.89 0.51 1.66 0.01", "O -0.89 0.51 -1.66 0.01", "O -1.28 -1.89 0.00 0.93", "O 1.04 -1.35 -1.62 0.93", "O 1.04 -1.36 1.63 0.93"]}, "spin_on_all_atoms_by_element": {"HSE06": {"O": 3.05, "Sn": -0.04, "Zn": 0.0}, "DD-PBE0": {"O": 3.05, "Sn": -0.04, "Zn": 0.0}, "r²SCAN": {"O": 3.04, "Sn": -0.06, "Zn": 0.01}, "PBEsol": {"O": 3.01, "Sn": -0.06, "Zn": 0.06}}, "isotopes": {"⁶⁷Zn": {"I": "5/2", "γ/2π_MHz/T": 2.669, "Q_barn": 0.122, "natural_abundance_percent": 4.1, "tests_on_radicals": {"with s-like spin": {"all_electron_a_in_HSE06_MHz": 577, "VASP's_error_percent": {"HSE06": -2, "r²SCAN": -1, "PBEsol": 0}}, "VASP's_error_in_b_in_HSE06_percent": 3}}, "¹⁷O": {"I": "5/2", "γ/2π_MHz/T": -5.774, "Q_barn": -0.0256, "natural_abundance_percent": 0.038, "tests_on_radicals": {"with s-like spin": {"all_electron_a_in_HSE06_MHz": -275, "VASP's_error_percent": {"HSE06": 3, "r²SCAN": 15, "PBEsol": 6}}, "with pure p spin": {"all_electron_a_in_HSE06_MHz": -58.8, "VASP's_error_percent": {"HSE06": 5, "r²SCAN": 69, "PBEsol": 19}}, "VASP's_error_in_b_in_HSE06_percent": 2}}, "¹¹⁹Sn": {"I": "1/2", "γ/2π_MHz/T": -15.966, "natural_abundance_percent": 8.59, "tests_on_radicals": {"with s-like spin": {"all_electron_a_in_HSE06_MHz": -4108, "VASP's_error_percent": {"HSE06": -2, "r²SCAN": -3, "PBEsol": 4}}, "with pure p spin": {"all_electron_a_in_HSE06_MHz": -1134, "VASP's_error_percent": {"HSE06": -9, "r²SCAN": -22, "PBEsol": 8}}, "VASP's_error_in_b_in_HSE06_percent": 0}}}, "about_the_shells": "No symmetry was imposed on the runs. The approximate point group has those of the crystal's operations that keep the nearby atoms within 0.07 Å (0.2 Å in a flexible network, if its bonds match), and the main spins and their couplings within 15%, in HSE06 or on a mesh if one was run. Spins and tensors are averaged over it, since the supercell and its k-point often have less symmetry than the defect. Where they split like nuclei by more than that, the group found is too low. A shell is the nuclei of one element that lie about as far from the defect's middle and whose principal values match within about 5% of the largest, by symmetry or by chance. Its values are their mean, and its place, neighbours and axis are those of one of them. Only the defect's own atoms, those with the most spin and the most strongly coupled are given, and none that lies nearly as close to the defect's image in the next cell. The values are for one frozen structure, whose spin can be gathered on fewer atoms than ESR finds. A real centre that hops or tunnels between like distortions shows their average, and one on another of the host's sites may differ.", "approximate_point_group": "Cs", "shells": [{"nucleus": "⁶⁷Zn", "count": 1, "role": "the defect's own", "place_Å": "0.00 0.00 0.00", "from_the_nearest_atom_with_the_most_spin_Å": 2.36, "neighbours": "3 O at 1.94 to 1.95 Å", "spin_on_each_atom": {"HSE06": -0.004, "DD-PBE0": -0.004, "r²SCAN": 0.015, "PBEsol": 0.055}, "spin_in_its_sphere_in_HSE06": {"s": -0.004, "p": -0.006, "d": 0.007}, "isotropic_a_MHz": {"HSE06": -5.21, "DD-PBE0": -5.2, "r²SCAN": -7.37, "PBEsol": -8.02}, "axial_b_MHz": {"HSE06": 0.26, "DD-PBE0": 0.27, "r²SCAN": 0.89, "PBEsol": 2.25}, "principal_values_in_HSE06_MHz": [-5.73, -5.22, -4.68], "quadrupole_coupling_eQVzz/h_MHz": {"HSE06": 21.8, "DD-PBE0": 21.9, "r²SCAN": 18.7, "PBEsol": 14.8}, "η_in_HSE06": 0.26}, {"nucleus": "¹⁷O", "count": 2, "role": "the one with the most spin in HSE06", "place_Å": "1.04 -1.36 1.63", "neighbours": "2 Sn at 2.15 to 2.16 Å and 1 Zn at 2.36 Å", "spin_on_each_atom": {"HSE06": 0.932, "DD-PBE0": 0.931, "r²SCAN": 0.852, "PBEsol": 0.629}, "spin_in_its_sphere_in_HSE06": {"s": 0.013, "p": 0.734}, "isotropic_a_MHz": {"HSE06": -16.5, "DD-PBE0": -16.4, "r²SCAN": -32.9, "PBEsol": -7.15}, "core's_part_of_a_in_HSE06_MHz": 38.7, "axial_b_MHz": {"HSE06": -44.9, "DD-PBE0": -44.9, "r²SCAN": -41.7, "PBEsol": -29.7}, "principal_values_in_HSE06_MHz": [-106, 28.7, 28.2], "axis_of_b_in_HSE06": "0.71 0.71 0.01", "quadrupole_coupling_eQVzz/h_MHz": {"HSE06": -14.3, "DD-PBE0": -14.3, "r²SCAN": -12.6, "PBEsol": -6.93}, "η_in_HSE06": 0.39}, {"nucleus": "¹⁷O", "count": 1, "place_Å": "-1.28 -1.89 0.00", "from_the_nearest_atom_with_the_most_spin_Å": 2.88, "neighbours": "2 Sn at 2.18 to 2.19 Å and 1 Zn at 2.28 Å", "spin_on_each_atom": {"HSE06": 0.929, "DD-PBE0": 0.928, "r²SCAN": 0.815, "PBEsol": 0.625}, "spin_in_its_sphere_in_HSE06": {"s": 0.013, "p": 0.736}, "isotropic_a_MHz": {"HSE06": -16.5, "DD-PBE0": -16.4, "r²SCAN": -32.4, "PBEsol": -8.15}, "core's_part_of_a_in_HSE06_MHz": 39.0, "axial_b_MHz": {"HSE06": -44.0, "DD-PBE0": -44.0, "r²SCAN": -38.3, "PBEsol": -25.3}, "principal_values_in_HSE06_MHz": [-104, 27.5, 27.4], "axis_of_b_in_HSE06": "-0.63 0.78 0.00", "quadrupole_coupling_eQVzz/h_MHz": {"HSE06": -13.7, "DD-PBE0": -13.7, "r²SCAN": -11.4, "PBEsol": -5.56}, "η_in_HSE06": 0.11}, {"nucleus": "¹¹⁹Sn", "count": 2, "place_Å": "2.56 -2.88 1.60", "from_the_nearest_atom_with_the_most_spin_Å": 2.15, "neighbours": "6 O at 2.01 to 2.15 Å", "spin_on_each_atom": {"HSE06": -0.006, "DD-PBE0": -0.006, "r²SCAN": -0.008, "PBEsol": -0.006}, "spin_in_its_sphere_in_HSE06": {"s": -0.004, "p": -0.007, "d": -0.002, "f": 0.001}, "isotropic_a_MHz": {"HSE06": 50.8, "DD-PBE0": 50.5, "r²SCAN": 55.9, "PBEsol": 65.5}, "axial_b_MHz": {"HSE06": 1.83, "DD-PBE0": 1.81, "r²SCAN": 1.81, "PBEsol": 1.36}, "principal_values_in_HSE06_MHz": [54.4, 49.5, 48.3], "axis_of_b_in_HSE06": "-0.68 0.73 0.08"}, {"nucleus": "¹¹⁹Sn", "count": 2, "place_Å": "0.01 -0.35 3.23", "from_the_nearest_atom_with_the_most_spin_Å": 2.16, "neighbours": "6 O at 2.00 to 2.16 Å", "spin_on_each_atom": {"HSE06": -0.006, "DD-PBE0": -0.006, "r²SCAN": -0.007, "PBEsol": -0.007}, "spin_in_its_sphere_in_HSE06": {"s": -0.004, "p": -0.007, "d": -0.002, "f": 0.001}, "isotropic_a_MHz": {"HSE06": 47.7, "DD-PBE0": 47.6, "r²SCAN": 55.1, "PBEsol": 71.0}, "axial_b_MHz": {"HSE06": 2.13, "DD-PBE0": 2.1, "r²SCAN": 2.12, "PBEsol": 1.7}, "principal_values_in_HSE06_MHz": [52.0, 46.6, 44.6], "axis_of_b_in_HSE06": "0.60 -0.55 -0.58"}, {"nucleus": "¹¹⁹Sn", "count": 2, "place_Å": "-2.34 -2.86 -1.65", "from_the_nearest_atom_with_the_most_spin_Å": 3.7, "neighbours": "6 O at 2.02 to 2.18 Å", "spin_on_each_atom": {"HSE06": -0.007, "DD-PBE0": -0.007, "r²SCAN": -0.007, "PBEsol": -0.005}, "spin_in_its_sphere_in_HSE06": {"s": -0.004, "p": -0.007, "d": -0.002, "f": 0.001}, "isotropic_a_MHz": {"HSE06": 47.2, "DD-PBE0": 47.1, "r²SCAN": 56.2, "PBEsol": 67.0}, "axial_b_MHz": {"HSE06": 2.01, "DD-PBE0": 1.98, "r²SCAN": 1.8, "PBEsol": 1.1}, "principal_values_in_HSE06_MHz": [51.2, 46.1, 44.3], "axis_of_b_in_HSE06": "0.51 0.51 0.69"}, {"nucleus": "¹¹⁹Sn", "count": 2, "place_Å": "0.11 -5.18 3.20", "from_the_nearest_atom_with_the_most_spin_Å": 4.24, "neighbours": "6 O at 2.06 to 2.09 Å", "spin_on_each_atom": {"HSE06": 0.0, "DD-PBE0": 0.0, "r²SCAN": 0.0, "PBEsol": 0.0}, "spin_in_its_sphere_in_HSE06": {"d": 0.001}, "isotropic_a_MHz": {"HSE06": 7.76, "DD-PBE0": 7.7, "r²SCAN": 13.5, "PBEsol": 13.2}, "axial_b_MHz": {"HSE06": -0.4, "DD-PBE0": -0.41, "r²SCAN": -0.44, "PBEsol": -0.47}, "principal_values_in_HSE06_MHz": [8.18, 8.15, 6.95], "axis_of_b_in_HSE06": "-0.20 0.71 -0.67"}, {"nucleus": "¹¹⁹Sn", "count": 2, "place_Å": "-2.30 1.96 -1.61", "from_the_nearest_atom_with_the_most_spin_Å": 4.71, "neighbours": "6 O at 2.03 to 2.07 Å", "spin_on_each_atom": {"HSE06": -0.001, "DD-PBE0": -0.001, "r²SCAN": -0.001, "PBEsol": -0.001}, "isotropic_a_MHz": {"HSE06": 7.31, "DD-PBE0": 7.31, "r²SCAN": 13.7, "PBEsol": 18.1}, "axial_b_MHz": {"HSE06": 0.11, "DD-PBE0": 0.11, "r²SCAN": 0.08, "PBEsol": -0.04}, "principal_values_in_HSE06_MHz": [7.54, 7.31, 7.09]}], "agreement_between_methods": {"about": "Each is against HSE06. The overlap is 1 − Σ|s − s′|/Σ(|s| + |s′|) over all atoms, and is 1 where their spins are the same. The counts and the mean are over the shells above that have a principal value of 5 MHz or more in HSE06, and the mean is of the changes' sizes, in the principal value whose axis lies nearest to that of HSE06's largest. DD-PBE0 has nearly HSE06's share of exact exchange in this host, so their agreement is little test.", "DD-PBE0": {"overlap_of_the_atoms'_spins": 1.0, "shells_with_the_same_sign_of_a": "8 of 8", "same_strongest_shell": true, "mean_change_in_the_largest_principal_value_percent": 0}, "r²SCAN": {"overlap_of_the_atoms'_spins": 0.91, "shells_with_the_same_sign_of_a": "8 of 8", "same_strongest_shell": true, "mean_change_in_the_largest_principal_value_percent": 34}, "PBEsol": {"overlap_of_the_atoms'_spins": 0.7, "shells_with_the_same_sign_of_a": "8 of 8", "same_strongest_shell": false, "mean_change_in_the_largest_principal_value_percent": 63}}, "host_crystal": {"space_group": "P4_2/mnm", "primitive_cell_Å": ["0.0000 0.0000 3.2007", "4.7596 0.0000 0.0000", "0.0000 4.7596 0.0000"], "supercell_matrix": [[-2, 2, -1], [2, -1, -2], [-2, -2, 1]], "nearest_image_Å": 12.4}, "run_times": ["a rough start in PBEsol or PBEsol+U, an HSE06 relaxation, and the couplings in HSE06 and then in the three other methods, in VASP (120 atoms): 5,102 s on 16 vCPUs (AMD EPYC)."]}